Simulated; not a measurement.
{"formula": "BaY6Si3B6O24F2", "space_group": "P3m1", "property": "large polarons", "method": {"name": "r²SCAN, by Fröhlich's model and Feynman's solution of it, from the band masses, the Born charges and the vibrations at Γ", "program": "dft", "known_error": "In our tests on six simple semiconductors and halides, the electrons' coupling lay within 20% of the value that follows from measurements in five (listed by Devreese, arXiv:cond-mat/0004497) and was half of it in CuCl (whose measured phonon we took from memory), and holes, edges of d or f bands and compounds of Pb, Bi or Po weren't tested."}, "notes": ["Masses are in electron masses, at the polar phonons' energy from each band edge, and α is the Fröhlich coupling. The model leaves out short-range forces, which can trap a carrier whatever its α.", "Here k is in the reciprocal vectors of the cell that is given.", "The remaining notes are on the crystal's structure and ground state.", "The gap in r²SCAN is typically 20 to 30% too narrow, by our tests."], "structure": {"cell": {"a": 10.644, "c": 4.687}, "sites": [["Ba", "1a", 0, 0, -0.0074], ["Y", "3d", 0.2151, 0.7849, 0.0511], ["Y", "3d", 0.7842, 0.2158, 0.0038], ["Si", "3d", 0.4927, 0.5073, 0.6022], ["B", "6e", 0.2505, 0.0002, 0.5223], ["O", "3d", 0.1105, 0.8895, 0.4007], ["O", "3d", 0.4262, 0.5738, 0.8221], ["O", "3d", 0.5694, 0.4306, 0.7713], ["O", "3d", 0.856, 0.144, 0.4076], ["O", "6e", 0.002, 0.263, 0.8243], ["O", "6e", 0.0261, 0.3922, 0.3806], ["F", "1b", "1/3", "2/3", 0.2585], ["F", "1c", "2/3", "1/3", 0.2064]], "relaxed_in": "r²SCAN", "starting_structure": "a calculated one from the Materials Project"}, "values": {"electron_frohlich_coupling": 3.3, "electron_polaron_binding_meV": 232, "electron_polaron_mass_m_e": 2.1, "hole_frohlich_coupling": null, "hole_polaron_binding_meV": null, "hole_polaron_mass_m_e": null, "mean_longitudinal_polar_phonon_meV": 67}, "ground_state": {"method": "r²SCAN", "program": "dft", "energy_above_hull_meV_per_atom": 0, "magnetic_order": "none"}, "notes_on_the_results": {"notes": ["ε∞ is 3.19 and ε₀ is 10.3, and 1/ε∞ − 1/ε₀, as a mean over directions, is 0.216. The longitudinal polar modes that screen most lie between 28 and 147 meV. One mean stands for them only roughly.", "Electrons, at Γ: the conductivity mass is 1.0, and α uses ⟨√m⟩² = 1.0. Summed over the polar modes, α is 3.30, and with a mean phonon of 67 meV the length √(ħ/2mω) is 7.4 Å. The polaron is bound by 232 meV, and its mass is 2.1.", "Holes, at A: the conductivity mass is 11, and α uses ⟨√m⟩² = 17, over 3 bands. Summed over the polar modes, α is 13.49, and with a mean phonon of 67 meV the length √(ħ/2mω) is 1.8 Å. The polaron is bound by 1480 meV, and its mass is 3500. The bands' mixing, which is left out, would make the polaron heavier. By direction and band, the masses run from about 2.2 to 66 or more, so one mass stands for them only roughly. The polaron's binding and mass are unsure, since so strongly coupled a carrier may well trap itself and hop, which a large polaron's model doesn't describe. None of these numbers for the holes counts as a value, since in r²SCAN another valley at a point near k = (0.5, 0, 0.15), or a flat stretch of the band, lies within 0.05 eV of their edge, and the model leaves that out."]}, "run_times": {"this_property": ["r²SCAN DFPT Γ-point phonons, permittivity and Born charges with their ground state (42 atoms, 36 k-points, further k-points of its own for the field's response): 2.6 min on 16 vCPUs (AMD EPYC).", "r²SCAN single point with band energies, 4 runs (42 atoms, 36 k-points): from 15 s (bands at 15 k-points) to 41 s (bands at 56 k-points) on 16 vCPUs (AMD EPYC), summing to 1.8 min.", "Together these used 71 vCPU-minutes."]}}